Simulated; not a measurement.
{"formula": "C7H6N2O5", "space_group": "Cc", "property": "electric field gradients and quadrupole couplings", "method": {"name": "r²SCAN+rVV10", "program": "dft", "known_error": "In our tests on 74 crystals, 83 quadrupole couplings of various elements lay typically 10% from the measured ones, and within 25% four times in five, though small ones can be far off."}, "notes": ["The gradients are for atoms at rest. Vzz is the tensor's principal value of largest size. A coupling is the size of eQVzz/h, for the isotope's tabulated quadrupole moment Q (Stone, IAEA, INDC(NDS)-0833, 2021). A site's number counts its element's sites in the structure's order.", "Our tests had no ²H, and no ¹⁴N in a molecule. Where water or a CH₃, NH₃ or NH₄ group turns, a measured coupling is an average, and can be far smaller.", "The remaining notes are on the crystal's structure and ground state.", "In a crystal of molecules, the gap in r²SCAN+rVV10 was typically 35 to 45% narrower than by G₀W₀ in our tests."], "caution": "Some of these results are doubtful; see the notes after them.", "values": {"sites": {"C1": {"Vzz_1e21_V_per_m2": 2.87, "asymmetry": 0.16}, "C2": {"Vzz_1e21_V_per_m2": 3.82, "asymmetry": 0.33}, "C3": {"Vzz_1e21_V_per_m2": 3.77, "asymmetry": 0.37}, "C4": {"Vzz_1e21_V_per_m2": 2.77, "asymmetry": 0.83}, "C5": {"Vzz_1e21_V_per_m2": 2.68, "asymmetry": 0.79}, "C6": {"Vzz_1e21_V_per_m2": 5.62, "asymmetry": 0.03}, "C7": {"Vzz_1e21_V_per_m2": -2.58, "asymmetry": 0.42}, "H1": {"Vzz_1e21_V_per_m2": 2.7, "asymmetry": 0.09, "isotope": "2H", "quadrupole_coupling_size_MHz": 0.187, "highest_NQR_line_MHz": 0.144}, "H2": {"Vzz_1e21_V_per_m2": 2.82, "asymmetry": 0.03, "isotope": "2H", "quadrupole_coupling_size_MHz": 0.195, "highest_NQR_line_MHz": 0.148}, "H3": {"Vzz_1e21_V_per_m2": 2.75, "asymmetry": 0.12, "isotope": "2H", "quadrupole_coupling_size_MHz": 0.19, "highest_NQR_line_MHz": 0.148}, "H4": {"Vzz_1e21_V_per_m2": 2.87, "asymmetry": 0.05, "isotope": "2H", "quadrupole_coupling_size_MHz": 0.198, "highest_NQR_line_MHz": 0.151}, "H5": {"Vzz_1e21_V_per_m2": 2.75, "asymmetry": 0.1, "isotope": "2H", "quadrupole_coupling_size_MHz": 0.19, "highest_NQR_line_MHz": 0.148}, "H6": {"Vzz_1e21_V_per_m2": 2.77, "asymmetry": 0.06, "isotope": "2H", "quadrupole_coupling_size_MHz": 0.192, "highest_NQR_line_MHz": 0.147}, "O1": {"Vzz_1e21_V_per_m2": -22.5, "asymmetry": 0.6, "isotope": "17O", "quadrupole_coupling_size_MHz": 13.9, "highest_NQR_line_MHz": 3.94}, "O2": {"Vzz_1e21_V_per_m2": -22.6, "asymmetry": 0.67, "isotope": "17O", "quadrupole_coupling_size_MHz": 14.0, "highest_NQR_line_MHz": 3.91}, "O3": {"Vzz_1e21_V_per_m2": -22.2, "asymmetry": 0.67, "isotope": "17O", "quadrupole_coupling_size_MHz": 13.7, "highest_NQR_line_MHz": 3.83}, "O4": {"Vzz_1e21_V_per_m2": -22.4, "asymmetry": 0.61, "isotope": "17O", "quadrupole_coupling_size_MHz": 13.8, "highest_NQR_line_MHz": 3.91}, "O5": {"Vzz_1e21_V_per_m2": -19.2, "asymmetry": 0.95, "isotope": "17O", "quadrupole_coupling_size_MHz": 11.9, "highest_NQR_line_MHz": 3.17}, "N1": {"Vzz_1e21_V_per_m2": -2.2, "asymmetry": 0.21, "Vzz_axis": "at 62° to its shortest bond (to O)", "isotope": "14N", "quadrupole_coupling_size_MHz": 1.09, "highest_NQR_line_MHz": 0.873}, "N2": {"Vzz_1e21_V_per_m2": -2.02, "asymmetry": 0.18, "Vzz_axis": "at 61° to its shortest bond (to O)", "isotope": "14N", "quadrupole_coupling_size_MHz": 0.996, "highest_NQR_line_MHz": 0.792}}}, "structure": {"cell": {"a": 3.552, "b": 14.703, "c": 14.578, "beta": 92.3}, "sites": [["C", "4a", 0, 0.0228, 0], ["C", "4a", 0.0593, 0.0662, 0.4725], ["C", "4a", 0.0934, 0.0479, 0.0894], ["C", "4a", 0.1977, 0.1284, 0.5367], ["C", "4a", 0.2464, 0.0148, 0.6522], ["C", "4a", 0.2724, 0.1984, 0.7638], ["C", "4a", 0.2968, 0.1069, 0.6282], ["H", "4a", 0.1163, 0.2607, 0.7484], ["H", "4a", 0.0589, 0.1173, 0.1118], ["H", "4a", 0.0826, 0.1456, 0.786], ["H", "4a", 0.3827, 0.4275, 0.4522], ["H", "4a", 0.4936, 0.2106, 0.8159], ["H", "4a", 0.4911, 0.4116, 0.903], ["O", "4a", 0.091, 0.2817, 0.5535], ["O", "4a", 0.0876, 0.4751, 0.2904], ["O", "4a", 0.2724, 0.0983, 0.2613], ["O", "4a", 0.4036, 0.2368, 0.437], ["O", "4a", 0.4548, 0.1717, 0.6808], ["N", "4a", 0.2355, 0.2229, 0.5074], ["N", "4a", 0.3749, 0.0215, 0.241]], "relaxed_in": "r²SCAN+rVV10", "starting_structure": "a measured one from the Crystallography Open Database"}, "ground_state": {"method": "r²SCAN+rVV10", "program": "dft", "energy_above_hull_meV_per_atom": 578, "magnetic_order": "none"}, "notes_on_the_results": {"notes": ["By Löwdin's projections, N1's p orbital along the axis of Vzz holds 1.13 electrons, and the two across it 1.06 each on average; N2's p orbital along the axis of Vzz holds 1.12 electrons, and the two across it 1.06 each on average. These counts move charge from anions to cations, so they compare only between sites with like neighbours, and to about 0.03 electron. In our tests an imbalance of under 0.2 electron followed the gradient poorly.", "Where the asymmetry is near 1, Vzz's sign and axis say little.", "The remaining notes are on the crystal's structure and ground state.", "Its volume ends 9% smaller and its cell's a ends 8% shorter than in the measured structure from which it began. The calculation leaves out thermal and zero-point expansion."]}, "run_times": {"this_property": ["r²SCAN+rVV10 single point with electric field gradients (40 atoms, 144 k-points): 27 s on 16 vCPUs (AMD EPYC).", "r²SCAN+rVV10 single point (40 atoms, 144 k-points): 31 s on 16 vCPUs (AMD EPYC).", "Together these used 15 vCPU-minutes."]}}